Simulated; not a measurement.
{"formula": "MgS2O7", "space_group": "P-1", "property": "point defect", "of": {"defect": "Cl on O's site", "site": ["O", "2i", 0.1597, 0.3208, 0.6034]}, "method": {"name": "r²SCAN supercell at one k-point, searched from several starting structures in PBEsol, corrected for its size, and set against HSE06's band edges", "program": "VASP 6.6.1, with our DFT code for the band edges and the permittivity, and pydefect 0.10.1 for the correction"}, "notes": ["Only the nearest neighbours are listed, so longer bonds may be left out.", "The remaining notes are on the crystal's structure and ground state.", "The gap in r²SCAN is typically 20 to 30% too narrow, by our tests."], "caution": "Some of these results are doubtful; see the notes after them.", "values": {"stable_charges": null, "transition_levels": null, "formation_energy_with_fermi_level_at_valence_band_top_eV": null, "formation_energy_with_fermi_level_in_mid_gap_eV": null}, "structure": {"cell": {"a": 4.912, "b": 6.978, "c": 8.241, "alpha": 92.39, "beta": 94.72, "gamma": 105.92}, "sites": [["Mg", "1a", 0, 0, 0], ["Mg", "1h", 0.5, 0.5, 0.5], ["S", "2i", 0.0032, 0.6427, 0.2661], ["S", "2i", 0.3689, 0.7506, 0.811], ["O", "2i", 0.0885, 0.8072, 0.1643], ["O", "2i", 0.1597, 0.3208, 0.6034], ["O", "2i", 0.159, 0.8596, 0.8199], ["O", "2i", 0.2175, 0.5245, 0.8624], ["O", "2i", 0.2308, 0.5571, 0.3155], ["O", "2i", 0.3969, 0.1894, 0.0633], ["O", "2i", 0.4464, 0.7294, 0.6469]], "relaxed_in": "r²SCAN", "starting_structure": "a calculated one from the Materials Project"}, "ground_state": {"method": "r²SCAN", "program": "our DFT code", "energy_above_hull_meV_per_atom": 0, "magnetic_order": "none"}, "notes_on_the_results": {"notes": ["Charges from +1 to −3 were calculated, in a supercell of 60 atoms whose images lie 9.6 Å apart. There, at one mean-value k-point, away from Γ, VASP relaxed 19 defect structures with PBEsol, and then, with r²SCAN, the best at each charge that the defect held. A relaxation stops, often at its first step in the second functional, once it is predicted to gain under 4 meV more in the first or 8 meV in the second, and that gain is counted. One that runs out of steps may have up to 50 meV left. The size correction (after Kumagai and Oba) uses a static permittivity of 3.8 to 5.1 by axis. Of three sites it is on the one that is lowest at a charge of +1, by 0.48 and 0.55 eV in PBEsol. Its other charges were started only there, and on another site its levels may differ. Of the seven sites that O has, only three were calculated.", "The band edges are HSE06's, by our DFT code, 7.9 eV apart. Aligned by the mean electrostatic potential, HSE06's valence-band top lies 0.87 eV below r²SCAN's, and its conduction-band bottom 0.44 eV above r²SCAN's, whose gap is 6.55 eV with the supercell's settings. Unless it is said below, a deep level stays put while those edges move, so its depth changes by that edge's shift.", "The defect's levels aren't settled, since at a charge of −1 a run didn't finish or didn't settle, and at a charge of −3 the whole cell rearranged. Started from the same rearrangement, the perfect supercell gains nothing that matters in PBEsol, so the rearrangement is the defect's own, and reaches too far for this cell.", "The study goes on without counting those runs of the defect, so none of the numbers below is settled. That leaves no calculated state at a charge of −3, though one there may be stable. It may lie far lower, so any formation energy below may be far too high, and any charge beyond those that were calculated is a guess. As the Fermi level rises through the gap, the defect's charge goes from +1 to 0, then −1, then −2. (+1/0) isn't settled: it comes out 2.63 eV above the valence-band top and 5.23 eV below the conduction-band bottom, but would move towards the trapped hole's level by as much as that one is too deep. The crossing (+1/−1) doesn't depend on that, and lies 3.48 eV above the valence-band top. (0/−1) lies 4.34 eV above the valence-band top and 3.53 eV below the conduction-band bottom: its hole traps itself on and around one Cl (one with 1 Mg and 1 S neighbours). That comes from the closed shell's own orbital, counted from the band edge, which avoids the self-interaction that spreads such a carrier. This level moves with that edge, so HSE06's shift is no part of its depth. (−1/−2) lies 6.40 eV above the valence-band top and 1.47 eV below the conduction-band bottom.", "At a charge of +1, it has 1 S at 2.01 Å and 1 Mg at 2.75 Å, where O had 1 S at 1.45 Å and 1 Mg at 2.06 Å, and lies 0.6 Å off the site. At a charge of −1, it has 1 S at 2.42 Å, 1 Mg at 2.66 Å and 1 O at 2.83 Å, where O had 1 S at 1.45 Å, 1 Mg at 2.06 Å and 1 O at 3.01 Å, and lies 1.4 Å off the site. At a charge of −2, with one unpaired electron and 75% of the atoms' spin on one S and one O, it has 1 Mg at 2.34 Å and 1 O at 2.77 Å, where O had 1 S at 1.45 Å and 1 Mg at 2.06 Å (of which 1 S is now 2.95 Å away), and lies 1.2 Å off the site, and one S atom has moved 1.8 Å away from the defect's site. At a charge of 0 the defect has the trapped hole. 41% of its orbital is on one Cl, with 30% on one S and 21% in all on two O nearby. The Cl's bond to S, of 2.42 Å, shortens by 0.04 Å, and its bond to Mg, of 2.66 Å, shortens by 0.05 Å. The angle between those two bonds opens from 80° to 88°. Another bond of 2.34 Å, between one O and one S, shortens by 0.58 Å.", "Formation energy, not settled: 1.82 eV with the Fermi level in mid-gap (−0.81 eV at the valence-band top and −3.18 eV at the conduction-band bottom), under the conditions of growth that favour the defect most, with chemical potentials, counted from the elements at 0 K, of −1.20 eV for Cl and −1.73 eV for O, in equilibrium with Cl₂ gas at 1000 K and 1 bar, elemental S and solid MgSO₄ from the Materials Project. Where the energy is below zero, the defect would form until it had moved the Fermi level.", "At a charge of 0 the defect can capture an electron from the conduction-band bottom, which frees 3.53 eV. Its luminescence isn't settled, since its levels aren't, so these numbers are only for information. The atoms then move, by 4.6 amu^½ Å in mass-weighted distance, and give 1.96 eV to phonons, so the emission peaks at 1.57 eV. Of that relaxation, 0.46 eV is the correction for the cell's size, mostly for the ions' polarisation beyond it. The motion and its forces are only those within the cell. By the forces that set off that motion, the phonons' mean energy is 67 meV, and so the Huang–Rhys factor is 29. That makes the band 0.85 eV wide at half its height in the cold, and 0.92 eV at 300 K. The two states' parabolas cross 0.31 eV up, which is the classical barrier to capture without light. Any error in HSE06's gap passes into these energies.", "At a charge of −1 and −3 at least one starting structure didn't settle, or rearranged the whole cell, and is left out.", "These further numbers aren't settled. A state at a charge of −3 isn't counted, since the whole cell rearranged. If it is counted, then by r²SCAN's own states, at +1, 0, −1, −2 and −3, without the trapped one, (−1/−3) lies 2.35 eV below the conduction-band bottom."], "on_the_method": {"known_error": "Twenty donors' levels were 0.15 eV from measured ones on average, but the seven deeper than 0.1 eV were 0.4 off and the worst 1.4; formation energies were 0.5 eV off for Schottky and Frenkel pairs, nearly all in halides, and a like calculation of neutral oxygen vacancies was 0.8 eV off."}}, "run_times": {"this_property": ["Our DFT code, r²SCAN single point (20 atoms, 40 k-points): 12 s on 4 vCPUs (Intel Xeon 6975P-C).", "Our DFT code, HSE06 single point (20 atoms, 24 k-points): 55 s on 16 vCPUs (Intel Xeon).", "Our DFT code, r²SCAN single point with band energies (20 atoms, 72 k-points, bands at 4 k-points): 14 s on 4 vCPUs (AMD EPYC 9R45).", "Our DFT code, r²SCAN DFPT Γ-point phonons, permittivity and Born charges with their ground state (20 atoms, 40 k-points, further k-points of its own for the field's response): 4 s on one H100 GPU.", "pydefect, finite-size charge corrections, 24 runs: 2 to 3 s each on 4 vCPUs, summing to 50 s.", "Its runs, timed or not, include those on the perfect crystal, and any on an element, but not those behind its hull of competing phases."]}}